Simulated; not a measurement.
{"formula": "LaCuO2", "space_group": "R-3m", "property": "point defect", "of": {"defect": "Co on Cu's site"}, "method": {"name": "DD-RSH-CAM supercell at one k-point, with the atoms held where r²SCAN left them after a search in PBEsol, and corrected for its size", "program": "VASP 6.6.1, with our DFT code for the band gap and the permittivities, and pydefect 0.10.1 for the correction", "known_error": "Only four levels of V to Ni in semiconductors were checked, which were 0.5 eV from measured ones on average and up to 1.2."}, "notes": ["Charges from +4 to −4 were calculated, in a supercell of 48 atoms whose images lie 9.8 Å apart. There, at one mean-value k-point, away from Γ, VASP relaxed 43 defect structures with PBEsol, and then, with r²SCAN, the best at each charge that the defect held. A relaxation stops, often at its first step in the second functional, once it is predicted to gain under 4 meV more in the first or 8 meV in the second, and that gain is counted. One that runs out of steps may have up to 50 meV left. The size correction (after Kumagai and Oba) uses a static permittivity of 8.3 to 14.2 by axis.", "Only the nearest neighbours are listed, so longer bonds may be left out.", "The remaining notes are on the crystal's structure and ground state.", "r²SCAN binds monovalent Cu in oxides too weakly against divalent Cu and the metal, by about 0.1 eV for each Cu atom in our test against measurement. So it makes Cu₂O unstable against CuO and Cu, though the real one is stable.", "r²SCAN puts Cu's and Ag's filled d levels too high, so such a compound's gap is typically 0.8 to 1.5 eV too narrow, and can close."], "caution": "Some of these results are doubtful; see the notes after them.", "values": {"host_band_gap_eV": 4.77, "stable_charges": [1, 0, -2, -3], "transition_levels": [{"charges": "+1/0", "above_valence_band_eV": 2.42, "below_conduction_band_eV": 2.35}, {"charges": "0/-2", "above_valence_band_eV": 4.5, "below_conduction_band_eV": 0.27}, {"charges": "-2/-3", "above_valence_band_eV": 4.69, "below_conduction_band_eV": 0.07}]}, "structure": {"cell": {"a": 3.853, "c": 16.889}, "sites": [["La", "3a", 0, 0, 0], ["Cu", "3b", 0, 0, 0.5], ["O", "6c", 0, 0, 0.3937]], "relaxed_in": "r²SCAN", "starting_structure": "a measured one from the Crystallography Open Database"}, "ground_state": {"method": "r²SCAN", "program": "our DFT code", "energy_above_hull_meV_per_atom": 19, "magnetic_order": "none"}, "notes_on_the_results": {"notes": ["VASP then ran DD-RSH-CAM on five of the defect's structures and on the perfect cell, with the atoms held. Those are the states that were stable in r²SCAN or might become so, and the hybrid hasn't tested any other charge. The valence-band top is the perfect cell's highest level, moved by r²SCAN's step from its k-point to the true top, and the gap of 4.8 eV is DD-RSH-CAM's by our DFT code. DD-RSH-CAM's share of exact exchange falls from 100% at short range to 22% at long range, which is the inverse of the crystal's electronic permittivity, and is half way between at 0.4 Å. In our tests DD-RSH-CAM gives Cu₂O its measured gap, but makes those of CuCl, CuBr and CuI 0.5 to 0.8 eV too wide.", "As the Fermi level rises through the gap, the defect's charge goes from +1 to 0, then −2, then −3. (+1/0) lies 2.42 eV above the valence-band top and 2.35 eV below the conduction-band bottom. (0/−2) lies 4.50 eV above the valence-band top and 0.27 eV below the conduction-band bottom. It takes more than one electron at once (negative U), and there the charge −1 lies 0.89 eV higher. (−2/−3) lies 4.69 eV above the valence-band top and 0.07 eV below the conduction-band bottom.", "Counting from the valence-band top, the study from r²SCAN's energies, in HSE06's gap of 3.9 eV, has (+1/0) at 1.24 eV; (0/−2) at 3.60 eV. That puts (+1/0) 2.62 eV and (0/−2) 0.27 eV below HSE06's conduction-band bottom.", "At a charge of +1, with three unpaired electrons and 92% of the atoms' spin on one Co, it has 2 O at 1.73 Å, where Cu had 2 O at 1.79 Å. At a charge of 0, with two unpaired electrons and 92% of the atoms' spin on one Co, it has 2 O at 1.79 Å, where Cu had 2 O at 1.79 Å. At a charge of −2, with two unpaired electrons and 87% of the atoms' spin on one Co, it has 2 O at 1.89 Å, where Cu had 2 O at 1.79 Å, and lies 0.5 Å off the site, and 2 Cu atoms have moved 0.9 Å towards the defect's site. At a charge of −3, with one unpaired electron and 75% of the atoms' spin on one Co, it has 2 O at 1.93 to 1.99 Å, where Cu had 2 O at 1.79 Å, and lies 0.7 Å off the site, and 2 Cu atoms have moved 0.9 Å towards the defect's site.", "At a charge of −3, DD-RSH-CAM leaves a force of 1.1 eV/Å, net of any in the perfect cell, on an atom, so that state might gain up to some tenths of an eV by relaxing.", "At a charge of +4 at least one starting structure didn't settle, or rearranged the whole cell, and is left out. Where Co has a partly filled d or f shell, its levels are less sure, since its structures and spins are r²SCAN's, and a hybrid too can misplace such a shell. Much of the conduction-band bottom lies on La, whose 4f levels r²SCAN misplaces, so the defect's levels are less sure than usual. That near the conduction-band bottom, and at so high a charge, (0/−2) and (−2/−3) may not lie in the gap at all, given the error of the correction for the cell's size."]}, "run_times": {"this_property": ["Our DFT code, r²SCAN DFPT permittivity and Born charges with their ground state (4 atoms, 196 k-points, further k-points of its own for the field's response): 17 s on 4 vCPUs (AMD EPYC).", "Our DFT code, RPA@r²SCAN dielectric matrix at one q-point with its ground state (4 atoms, 2×2×2 k-mesh, 650 empty bands, 150 eV screening cutoff): 9 s on 4 vCPUs (Intel Xeon).", "Our DFT code, DD-RSH-CAM single point (4 atoms, 196 k-points): 21 s on 16 vCPUs (AMD EPYC).", "Our DFT code, DD-RSH-CAM's screened stand-in single point with band energies, 2 runs (4 atoms, 196 k-points, bands at 1 k-point): 21 to 24 s each on 16 vCPUs (AMD EPYC).", "Our DFT code, r²SCAN single point (4 atoms, 196 k-points): 6 s on 4 vCPUs (AMD EPYC).", "Our DFT code, HSE06 single point with band energies (4 atoms, 196 k-points, bands at 1 k-point): 17 s on 16 vCPUs (AMD EPYC).", "Our DFT code, r²SCAN single point with band energies (4 atoms, 256 k-points, bands at 4 k-points): 6 s on 4 vCPUs (AMD EPYC).", "Our DFT code, r²SCAN DFPT Γ-point phonons, permittivity and Born charges with their ground state (4 atoms, 196 k-points, further k-points of its own for the field's response): 22 s on 4 vCPUs (AMD EPYC).", "pydefect, finite-size charge corrections, 46 runs: 1 to 3 s each on 4 vCPUs, summing to 1.7 min.", "Its runs, timed or not, include those on the perfect crystal, and the semilocal search for the defect's structures."]}}